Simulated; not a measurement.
{"formula": "NiPdPtAl", "space_group": "I-4m2", "property": "electric field gradients and quadrupole couplings", "method": {"name": "r²SCAN", "program": "our DFT code", "known_error": "These runs use our DFT code's usual PAW data, as the ground state did."}, "notes": ["The gradients are for atoms at rest. Vzz is the tensor's principal value of largest size. A coupling is the size of eQVzz/h, for the isotope's tabulated quadrupole moment Q (Stone, IAEA, INDC(NDS)-0833, 2021).", "Spin–orbit coupling is left out, which can move the gradients at and beside Pt. In our tests it moved some heavy elements' by next to nothing, and Bi's in Bi₂Se₃ by over half.", "We haven't compared a gradient at Pt with measurement, so the known error doesn't cover it.", "The gradients are those of the magnetic state, whose order, uneven filling of the orbitals or slight distortion can give a site a gradient or an asymmetry that the structure's symmetry forbids. Where it makes a site's atoms differ, the largest is given. An NQR line leaves out the hyperfine field of that order, which would split it.", "The remaining notes are on the crystal's structure and ground state.", "r²SCAN can give a metal moments that are too large, or that the real one lacks, and can choose the wrong order."], "caution": "Some of these results are doubtful; see the notes after them.", "values": {"sites": {"Ni": {"Vzz_1e21_V_per_m2": -3.86, "asymmetry": 0.02, "isotope": "61Ni", "quadrupole_coupling_size_MHz": 15.1, "highest_NQR_line_MHz": 7.57}, "Pd": {"Vzz_1e21_V_per_m2": -2.34, "asymmetry": 0.37, "isotope": "105Pd", "quadrupole_coupling_size_MHz": 37.4, "highest_NQR_line_MHz": 10.9}, "Pt": {"Vzz_1e21_V_per_m2": -5.5, "asymmetry": 0.07, "Vzz_axis": "along c (towards a neighbouring Pd)"}, "Al": {"Vzz_1e21_V_per_m2": -0.11, "asymmetry": 0.07, "isotope": "27Al", "quadrupole_coupling_size_MHz": 0.406, "highest_NQR_line_MHz": 0.122}}}, "structure": {"cell": {"a": 4.337, "c": 5.739}, "sites": [["Ni", "2a", 0, 0, 0], ["Pd", "2c", 0, 0.5, 0.25], ["Pt", "2d", 0, 0.5, 0.75], ["Al", "2b", 0, 0, 0.5]], "relaxed_in": "r²SCAN", "starting_structure": "a calculated one from the Alexandria database"}, "ground_state": {"method": "r²SCAN", "program": "our DFT code", "energy_above_hull_meV_per_atom": 66, "magnetic_order": "ferromagnetic", "kind_of_order_is_decided_in_this_method": false}, "notes_on_the_results": {"notes": ["The gradient at Pd and Pt is what is left of large parts that cancel. In our repeats of gradients over 0.3 × 10²¹ V/m² that passed our other checks, our DFT code's and VASP's sizes differed by over a quarter at 3 of 36 sites of Pd.", "The gradient at Ni is less sure than the known error says. In our repeats of gradients over 0.3 × 10²¹ V/m² that passed our other checks, our DFT code's and VASP's sizes differed by over a quarter at 17 of 48 sites of Ni, against 4% of the sites of most other elements.", "At Ni, Pd and Al, a coarser mesh of k-points may change the gradient by up to a quarter, or by 0.04 × 10²¹ V/m² where it is small.", "The remaining notes are on the crystal's structure and ground state.", "The crystal's relaxation began in space group F-43m with 4 atoms in the primitive cell, and didn't keep that symmetry.", "The magnetic order is undecided, since the lowest states are too close to rank with confidence."]}, "run_times": {"this_property": ["Our DFT code, r²SCAN single point with electric field gradients (16 atoms, 972 k-points, spin-polarised): 12 min on 16 vCPUs (Intel Xeon).", "Our DFT code, r²SCAN single point with electric field gradients on a coarser k-mesh as a check (16 atoms, 432 k-points, spin-polarised): 4.2 min on 16 vCPUs (Intel Xeon).", "Together these used 4.3 vCPU-hours."]}}